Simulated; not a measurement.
{"formula": "NiCoAs2S2", "space_group": "P2_1", "property": "relaxed structure and formation energy", "method": {"name": "r²SCAN", "program": "dft", "known_error": "On magnetic metals in our tests, it missed measured formation enthalpies by 0.08 eV per atom and volumes by 2% on average. Its competing phases and elements may have used any of our builds. Put on one zero, their energies agreed within 0.13 meV per atom in nine of ten, but about one magnetic run in fifty ended in another state."}, "notes": ["A learned potential took the relaxation's first steps, and DFT finished it. No distortion of lower symmetry was looked for, except any that an order of spins or orbitals brings, so the crystal may be unstable against one.", "The hull is built from a list of measured and predicted phases of these elements, in the same method. Most of those were relaxed by a learned potential and then loosely by DFT, which in a few left the potential's cell as it was.", "In our tests the cohesive energies of 22 transition metals missed by 0.4 eV per atom on average, and a compound carries its elements' errors in proportion.", "The states at the Fermi level are averaged over about 0.1 eV.", "A label such as As1 counts that element's sites, in the structure's order.", "Our list of phases has no other structure of this formula, so none was compared.", "The relaxed crystal is itself among the listed phases, one from the Materials Project.", "r²SCAN can give a metal moments that are too large, or that the real one lacks, and can choose the wrong order."], "structure": {"cell": {"a": 5.633, "b": 5.637, "c": 5.629, "beta": 90.04}, "sites": [["Ni", "2a", 0.0061, 0, 0.2437], ["Co", "2a", 0.4953, 0.9885, 0.7443], ["As", "2a", 0.1238, 0.6103, 0.366], ["As", "2a", 0.3858, 0.3721, 0.8716], ["S", "2a", 0.1209, 0.8813, 0.8622], ["S", "2a", 0.3891, 0.1124, 0.3692]], "relaxed_in": "r²SCAN", "before_relaxation": {"source": "a calculated one from the Materials Project", "space_group": "P2_1", "cell": {"a": 5.623, "b": 5.633, "c": 5.629, "beta": 90.15}, "sites": [["Ni", "2a", 0.0084, 0, 0.242], ["Co", "2a", 0.4935, 0.9844, 0.7424], ["As", "2a", 0.1263, 0.611, 0.3689], ["As", "2a", 0.3838, 0.3678, 0.8739], ["S", "2a", 0.1223, 0.8771, 0.864], ["S", "2a", 0.3878, 0.1115, 0.3704]]}}, "values": {"formation_energy_eV_per_atom": -0.417, "energy_above_hull_meV_per_atom": 14, "cohesive_energy_eV_per_atom": 3.92, "band_gap_eV": 0.0, "states_at_fermi_level_per_eV_per_atom": 0.21, "unenhanced_sommerfeld_coefficient_mJ_per_K2_per_mol_of_atoms": 0.48, "density_g_per_cm3": 6.16, "volume_Å3_per_atom": 14.89, "magnetic_order": "ferromagnetic", "kind_of_order_is_decided_in_this_method": true, "net_moment_μB_per_formula_unit": 1.0, "dimensions_of_bonding": 3, "is_polar": true, "nearest_neighbours_Å": {"As–S": 2.28, "Co–S": 2.29, "Ni–S": 2.34}, "neighbours": {"Ni": "3 S (2 at 2.34 and 1 at 2.36 Å) and 3 As (2 at 2.40 and 1 at 2.41 Å) [NiS₃As₃ octahedron, angles 84 to 97°]", "Co": "3 S (1 at 2.29, 1 at 2.30 and 1 at 2.31 Å) and 3 As (1 at 2.34 and 2 at 2.36 Å) [CoS₃As₃ octahedron, angles 85 to 96°]", "As1": "1 S at 2.28 Å, 1 Co at 2.34 Å and 2 Ni at 2.40 Å", "As2": "1 S at 2.30 Å, 2 Co at 2.36 Å and 1 Ni at 2.41 Å", "S1": "1 As at 2.28 Å, 1 Co at 2.29 Å and 2 Ni at 2.34 Å", "S2": "1 As at 2.30 Å, 2 Co at 2.30 and 2.31 Å and 1 Ni at 2.36 Å"}, "shortest_distances_of_other_pairs_Å": {"Ni–Ni": 3.93, "Ni–Co": 3.93, "Co–Co": 3.94}, "lowest_mixture_of_other_formulas": [{"formula": "CoAsS", "space_group": "Pmn2_1", "share_of_atoms": 0.5, "formation_energy_eV_per_atom": -0.482, "structure_is_from": "the Materials Project"}, {"formula": "NiAsS", "space_group": "P2_13", "share_of_atoms": 0.5, "formation_energy_eV_per_atom": -0.381, "structure_is_from": "the Materials Project"}], "energy_above_that_mixture_meV_per_atom": 14}, "notes_on_the_results": {"notes": ["Through its 3 S, Ni shares corners with 2 Ni (Ni–S–Ni 114°) and 4 Co. Through its 3 S, Co shares corners with 4 Ni and 2 Co (Co–S–Co 117°). That count leaves out As.", "The formation energy is relative to ferromagnetic fcc Ni, ferromagnetic fcc Co (lower in r²SCAN than its usual form), black As (not its usual form) and orthorhombic S₈.", "It has no gap, as the valence and conduction bands overlap, by at least 0.51 eV."]}, "run_times": {"relaxation_and_ground_state": ["r²SCAN single point, 4 runs (12 atoms): from 16 s (48 k-points, spin-polarised) to 1.9 min (560 k-points, spin-polarised) on 4 vCPUs, summing to 4.4 min.", "r²SCAN single point, 21 runs (spin-polarised): from 18 s (12 atoms, 250 k-points, light settings) to 72 s (24 atoms, 280 k-points) on 16 vCPUs, summing to 12 min.", "r²SCAN relaxation (12 atoms, 250 k-points, spin-polarised, 6 steps): 5 s on one H100 GPU.", "r²SCAN relaxation (24 atoms, 280 k-points, spin-polarised, 4 steps): 3.3 min on 16 vCPUs (Intel Xeon).", "r²SCAN single point, 3 runs (12 atoms, 250 k-points, spin-polarised, light settings): 1.9 to 5.0 min each on 16 vCPUs (AMD EPYC), summing to 9.1 min.", "r²SCAN single point with band energies (12 atoms, 560 k-points, bands at 356 k-points, spin-polarised): 2.5 min on 4 vCPUs (AMD EPYC 9R45).", "r²SCAN single point with band energies, 4 runs (12 atoms, 560 k-points, spin-polarised): from 31 s (bands at 24 k-points) to 56 s (bands at 55 k-points) on 16 vCPUs (AMD EPYC), summing to 2.7 min.", "Together these used 7.7 vCPU-hours and 5 s of an H100."]}}